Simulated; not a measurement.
{"what": "Decomposition of Co(iPr-dad)2 in the gas", "formula": "CoC16H32N4", "abbreviations": {"iPr-dad": "1,4-diisopropyl-1,4-diazabutadiene, C8H16N2"}, "about": "The first step by which one uncharged molecule falls into two, in the gas, which competes with atomic layer deposition. Routes of several steps, chains of radicals, reactions between molecules and those on surfaces weren't searched, and any of them can be far faster. The molecule is a precursor, a co-reactant or a possible by-product of a cycle that deposits a conductor, and may never have been made. Formulas show which atoms are joined, and no multiple bonds.", "method": {"program": "The DFT code, in Gaussian basis sets, with all electrons and scalar relativity (X2C), but for the values that are marked as in plane waves.", "search": "The learned potential OrbMol-v2 searched each species' shapes, conformers and spins. It also ranked the breaking of every bond outside a ring, and the usual eliminations, in which an atom or group moves through a ring of up to six to another that then leaves. It sought the saddles of up to six with low products. DFT followed the loss of each ligand from a metal, and what the potential found likeliest of the rest. Retro-ene steps, those that break two bonds of a ring, and most within one alkyl group weren't searched.", "structures": "The lowest few forms of each low spin, and the saddles, were relaxed in PBE0-D3(BJ), which also gave the harmonic vibrations. That used x2c-TZVPPall on C and H, and the energies' basis on other atoms.", "energies": "Single points on those structures, each with a search for lower electronic states, in x2c-TZVPPall (quadruple zeta from K on) with added diffuse functions, and with no counterpoise correction. Open shells are unrestricted, and so is a singlet where that lowers it. Each species has the spin that is lowest in ωB97M-V, which is the main method, and a saddle has the molecule's. ωB97M(2) is a double hybrid, which can fail badly for a partly filled d shell.", "plane_waves": "Four functionals that are used on metals' surfaces are shown for comparison, and enter no rate. They are PAW single points on the same structures and spins, with 10 Å or more between periodic images, and cutoffs centred on 510 or 570 eV. RPBE has no dispersion, and optB88-vdW is close kin to rev-vdW-DF2, so their agreement shows little.", "thermal_terms": "An ideal gas of rigid rotors with unscaled harmonic vibrations, in one conformer. The entropy of modes under about 100 cm⁻¹ is damped by Grimme's formula. All the methods share these terms, and the spin–orbit shift.", "charges_and_bond_orders": "Intrinsic charges come from the DFT code's own form of intrinsic atomic orbitals, and bond orders are Wiberg–Mayer indices in similar orbitals.", "rates": "A channel with a saddle has transition-state theory's rate, with no tunnelling. One without is a rough ceiling, as no path was calculated: the equilibrium constant, times the rate at which its products would rejoin at every collision of hard spheres 5 Å across. That ceiling and kT/h cap every channel. A barrier to rejoining, a change of spin or the need to line up can make the real rate lower by powers of ten. Each is then slowed to 100 Pa of N2 by Lindemann and Hinshelwood's formula, with strong collisions and harmonic states. They're forward rates alone, and an error of 10 kJ/mol changes one 8-fold at 300 °C. The shared entropies' error can be tenfold too, and isn't in the spread."}, "check_against_measurements": "On 36 measured main-group bond enthalpies (nearly all to H, halogens or alkyls, and none of them to Ga or In), ωB97M-V is off by a mean of 10 kJ/mol (3.1%), and passes the marks that were set beforehand. On 25 measured binding enthalpies of neutral ligands (mostly CO on transition metals, and amines and ethers on group 13), ωB97M-V is off by a mean of 13 kJ/mol (12%), and misses the marks that were set beforehand. Those had too few cases like this molecule's fastest channel to check it. Against 5 measured rates of silanes' and aluminium alkyls' eliminations at high pressure, the rates were off by a mean factor of 18.1 in ωB97M-V, 19.8 in PBE0-D3(BJ) and 86.0 in r²SCAN-D4. As free-energy barriers, in ωB97M-V, 8 differences between them of over 0.2 eV (0.68 on average) were 29% off, and 100% had the right sign. So ωB97M-V missed our pass mark (tenfold, with differences under 50% off and 85% right in sign). No transition metal's rate was checked, nor the slowing at low pressure.", "searched": {"starts_of_the_molecule": 114, "channels_ranked_by_the_learned_potential": 7, "saddles_sought": 1, "saddles_that_it_found": 0}, "doubts": ["The total lacks Co(iPr-dad)2 → Co(CH3CH(CH3)NCHCHNH)(iPr-dad) + CH3CHCH2, which has no rate but may be faster.", "Some of these results are doubtful; see the notes after them."], "channels": [{"reaction": "Co(iPr-dad)2 → Co(CH3CH(CH3)NCHCHNCHCH3)(iPr-dad) + CH3", "how": "a covalent bond breaks", "products_less_the_molecule": {"enthalpy_at_298_K_kJ_per_mol": {"ωB97M-V": 222.3, "PBE0-D3(BJ)": 215.1, "r²SCAN-D4": 200.7, "ωB97M(2)": 224.2}, "agreement": "They agree on its sign, and span 23 kJ/mol, or 11% of ωB97M-V's.", "the_same_in_plane_waves": {"rev-vdW-DF2": 222.2, "r²SCAN+rVV10": 203.6, "optB88-vdW": 216.7, "RPBE": 178.9}, "PBE0-D3(BJ)_entropy_at_298_K_and_1_bar_J_per_mol_K": 188}, "ceiling_on_the_forward_rate_at_300_°C": {"log10_per_s_in_100_Pa_of_N2": {"ωB97M-V": -0.4, "PBE0-D3(BJ)": 0.3, "r²SCAN-D4": 1.6, "ωB97M(2)": -0.5}, "in_ωB97M-V": {"at_high_pressure": {"log10_per_s": -0.4, "Arrhenius_energy_kJ_per_mol": 222, "log10_of_the_prefactor_per_s": 19.9}, "log10_of_the_share_of_10_Pa_of_this_reactant_that_this_step_alone_would_split_at_equilibrium": -3.2}}}, {"reaction": "Co(iPr-dad)2 → Co(iPr-dad) + iPr-dad", "how": "a ligand leaves the metal", "products_less_the_molecule": {"enthalpy_at_298_K_kJ_per_mol": {"ωB97M-V": 308.9, "PBE0-D3(BJ)": 324.0, "r²SCAN-D4": 335.3, "ωB97M(2)": 297.1}, "agreement": "They agree on its sign, and span 38 kJ/mol, or 12% of ωB97M-V's.", "the_same_in_plane_waves": {"rev-vdW-DF2": 308.3, "r²SCAN+rVV10": 339.3, "optB88-vdW": 316.3, "RPBE": 211.1}, "PBE0-D3(BJ)_entropy_at_298_K_and_1_bar_J_per_mol_K": 236}, "ceiling_on_the_forward_rate_at_300_°C": {"log10_per_s_in_100_Pa_of_N2": {"ωB97M-V": -6.2, "PBE0-D3(BJ)": -7.5, "r²SCAN-D4": -8.6, "ωB97M(2)": -5.1}, "in_ωB97M-V": {"at_high_pressure": {"log10_per_s": -6.2, "Arrhenius_energy_kJ_per_mol": 307, "log10_of_the_prefactor_per_s": 21.8}, "log10_of_the_share_of_10_Pa_of_this_reactant_that_this_step_alone_would_split_at_equilibrium": -5.9}}}, {"reaction": "Co(iPr-dad)2 → Co(CH3CH(CH3)NCHCHNH)(iPr-dad) + CH3CHCH2", "how": "an elimination", "products_less_the_molecule": {"enthalpy_at_298_K_kJ_per_mol": {"ωB97M-V": 87.6, "PBE0-D3(BJ)": 96.0, "r²SCAN-D4": 87.7, "ωB97M(2)": 90.6}, "agreement": "They agree on its sign, and span 8 kJ/mol, or 10% of ωB97M-V's.", "the_same_in_plane_waves": {"rev-vdW-DF2": 83.0, "r²SCAN+rVV10": 91.0, "optB88-vdW": 84.4, "RPBE": 28.5}, "PBE0-D3(BJ)_entropy_at_298_K_and_1_bar_J_per_mol_K": 196}, "saddle": "In 24 tries the learned potential found no saddle that joins these, which doesn't show that there is none. It has no rate."}], "these_channels_together": {"conditions": "10 Pa of the vapour in 100 Pa of N2. In ωB97M-V at 300 °C the fastest is Co(iPr-dad)2 → Co(CH3CH(CH3)NCHCHNCHCH3)(iPr-dad) + CH3, which has only a ceiling. It's for single molecules, with no oligomer counted.", "fastest_of_them_at_300_°C": "the same in every method", "log10_of_the_ceiling_on_the_forward_rate_per_s": {"100 °C": {"ωB97M-V": -11.2, "PBE0-D3(BJ)": -10.2, "r²SCAN-D4": -8.2, "ωB97M(2)": -11.5}, "200 °C": {"ωB97M-V": -4.6, "PBE0-D3(BJ)": -3.8, "r²SCAN-D4": -2.3, "ωB97M(2)": -4.8}, "300 °C": {"ωB97M-V": -0.4, "PBE0-D3(BJ)": 0.3, "r²SCAN-D4": 1.6, "ωB97M(2)": -0.5}, "400 °C": {"ωB97M-V": 2.6, "PBE0-D3(BJ)": 3.2, "r²SCAN-D4": 4.3, "ωB97M(2)": 2.5}}, "spread_across_methods_in_powers_of_ten": {"100 °C": 3.3, "200 °C": 2.6, "300 °C": 2.1, "400 °C": 1.8}, "°C_at_which_the_ceiling_on_the_forward_rate_reaches_0.01_per_s": {"ωB97M-V": 255, "PBE0-D3(BJ)": 240, "r²SCAN-D4": 205, "ωB97M(2)": 260}, "°C_at_which_Co(iPr-dad)2 → Co(CH3CH(CH3)NCHCHNCHCH3)(iPr-dad) + CH3_alone_would_split_1%_of_10_Pa_of_its_reactant_at_equilibrium": {"ωB97M-V": 375, "PBE0-D3(BJ)": 355, "r²SCAN-D4": 310, "ωB97M(2)": 380}}, "species": [{"species": "Co(iPr-dad)2", "spin_in_ωB97M-V": "broken-symmetry doublet", "spins_relaxed_in_DFT": ["doublet", "quartet", "sextet"], "other_low_spins'_electronic_energies_over_it_kJ_per_mol": {"broken-symmetry quartet": {"ωB97M-V": 26.1, "PBE0-D3(BJ)": 25.6, "r²SCAN-D4": 37.8, "ωB97M(2)": 36.2}, "sextet": {"ωB97M-V": 53.8, "PBE0-D3(BJ)": 53.2, "r²SCAN-D4": 77.5, "ωB97M(2)": 72.4}}, "in_PBE0-D3(BJ)": {"ligands": [{"ligand": "iPr-dad", "count": 2, "distances_Å": {"Co–N": [1.976, 1.982]}, "summed_bond_order": 0.77, "intrinsic_charge_e": -0.58}], "centre's_charge_e": {"intrinsic": 1.17, "Bader": 1.18}, "dipole_moment_D": 0.07, "highest_filled_level_eV": -4.44, "orbital_gap_eV": 2.96, "zero_point_energy_kJ_per_mol": 1227.5, "entropy_at_298_K_J_per_mol_K": 701, "atoms_Å": "Co 0.000 0.000 0.000; C -1.527 -2.781 1.127; H -1.853 -3.678 1.657; H -1.855 -2.853 0.091; H -0.434 -2.759 1.130; C -2.078 -1.537 1.793; H -3.175 -1.555 1.717; C -1.710 -1.505 3.272; H -2.108 -2.381 3.789; H -2.105 -0.610 3.756; H -0.625 -1.501 3.391; N -1.590 -0.343 1.123; C -2.253 0.786 1.325; H -3.181 0.802 1.892; C -1.718 1.966 0.796; H -2.217 2.921 0.944; N -0.582 1.891 0.123; C 0.026 3.126 -0.337; H -0.680 3.948 -0.154; C 0.319 3.067 -1.826; H 0.807 3.986 -2.156; H -0.597 2.935 -2.402; H 0.983 2.227 -2.045; C 1.299 3.409 0.446; H 2.031 2.618 0.268; H 1.739 4.359 0.134; H 1.096 3.455 1.517; C 2.462 -2.025 2.394; H 2.831 -2.809 1.732; H 3.051 -2.044 3.313; H 1.426 -2.258 2.647; C 2.547 -0.658 1.725; H 3.605 -0.456 1.500; C 2.035 0.429 2.649; H 2.558 0.397 3.607; H 0.967 0.293 2.837; H 2.174 1.416 2.213; N 1.803 -0.655 0.476; C 2.351 -1.266 -0.563; H 3.360 -1.670 -0.513; C 1.588 -1.391 -1.730; H 1.988 -1.895 -2.607; N 0.364 -0.891 -1.733; C -0.464 -1.105 -2.906; H 0.156 -1.567 -3.687; C -1.005 0.209 -3.438; H -0.197 0.875 -3.737; H -1.650 0.035 -4.302; H -1.593 0.713 -2.666; C -1.604 -2.058 -2.579; H -2.208 -2.254 -3.468; H -2.250 -1.619 -1.815; H -1.222 -3.008 -2.202"}}, {"species": "Co(iPr-dad)", "spin_in_ωB97M-V": "broken-symmetry doublet", "spins_relaxed_in_DFT": ["doublet", "quartet", "sextet"], "other_low_spins'_electronic_energies_over_it_kJ_per_mol": {"quartet": {"ωB97M-V": 4.2, "PBE0-D3(BJ)": -2.2, "r²SCAN-D4": -5.1, "ωB97M(2)": -1.4}, "sextet": {"ωB97M-V": 46.1, "PBE0-D3(BJ)": 22.5, "r²SCAN-D4": 38.7, "ωB97M(2)": 56.1}}, "in_PBE0-D3(BJ)": {"ligands": [{"ligand": "iPr-dad", "count": 1, "distances_Å": {"Co–N": [1.924, 1.964]}, "summed_bond_order": 0.86, "intrinsic_charge_e": -0.58}], "centre's_charge_e": {"intrinsic": 0.58, "Bader": 0.6}, "atoms_Å": "Co 0.000 0.000 0.000; C 1.817 -1.254 -2.887; H 2.727 -1.449 -2.318; H 1.980 -1.556 -3.924; H 1.020 -1.879 -2.474; C 1.428 0.215 -2.800; H 2.250 0.816 -3.212; C 0.172 0.497 -3.611; H -0.093 1.554 -3.560; H 0.310 0.221 -4.658; H -0.669 -0.081 -3.216; N 1.221 0.589 -1.421; C 1.971 1.530 -0.876; H 2.747 2.026 -1.457; C 1.767 1.891 0.467; H 2.384 2.665 0.919; N 0.826 1.276 1.180; C 0.588 1.704 2.542; H 1.492 2.204 2.916; C -0.564 2.700 2.590; H -0.349 3.569 1.967; H -0.745 3.040 3.612; H -1.476 2.232 2.213; C 0.309 0.498 3.420; H -0.582 -0.026 3.061; H 0.130 0.798 4.454; H 1.144 -0.202 3.397"}}, {"species": "iPr-dad", "spin_in_ωB97M-V": "singlet", "in_PBE0-D3(BJ)": {"bond_lengths_Å": {"C–H": [1.09, 1.1], "C–C": [1.46, 1.52], "C–N": [1.26, 1.45]}, "atoms_Å": "C 0.000 0.000 0.000; H -0.329 -0.818 -0.644; H -0.867 0.374 0.546; H 0.720 -0.391 0.721; C 0.634 1.101 -0.836; H 0.945 1.921 -0.168; C 1.852 0.591 -1.589; H 2.309 1.386 -2.179; H 1.564 -0.214 -2.267; H 2.597 0.207 -0.889; N -0.340 1.572 -1.796; C -0.687 2.786 -1.750; H -0.289 3.503 -1.020; C -1.667 3.313 -2.698; H -2.065 2.596 -3.428; N -2.014 4.527 -2.653; C -2.986 4.999 -3.614; H -3.296 4.180 -4.283; C -2.351 6.100 -4.448; H -1.482 5.727 -4.993; H -2.023 6.918 -3.803; H -3.070 6.492 -5.170; C -4.206 5.508 -2.863; H -4.664 4.712 -2.275; H -4.950 5.892 -3.564; H -3.920 6.313 -2.184"}}, {"species": "Co(CH3CH(CH3)NCHCHNCHCH3)(iPr-dad)", "spin_in_ωB97M-V": "broken-symmetry triplet", "spins_relaxed_in_DFT": ["singlet", "triplet", "quintet"], "other_low_spins'_electronic_energies_over_it_kJ_per_mol": {"quintet": {"ωB97M-V": 27.7, "PBE0-D3(BJ)": 27.2, "r²SCAN-D4": 40.4, "ωB97M(2)": 37.3}, "broken-symmetry singlet": {"ωB97M-V": 86.4, "PBE0-D3(BJ)": 84.1, "r²SCAN-D4": 55.2, "ωB97M(2)": 47.7}}, "in_PBE0-D3(BJ)": {"ligands": [{"ligand": "iPr-dad", "count": 1, "distances_Å": {"Co–N": [1.971, 1.978]}, "summed_bond_order": 0.79, "intrinsic_charge_e": -0.58}, {"ligand": "CH3CH(CH3)NCHCHNCHCH3", "count": 1, "distances_Å": {"Co–N": [1.949, 2.053]}, "summed_bond_order": 0.68, "intrinsic_charge_e": -0.61}], "centre's_charge_e": {"intrinsic": 1.18, "Bader": 1.2}, "atoms_Å": "Co 0.000 0.000 0.000; C 1.618 -1.292 2.944; H 1.219 -2.305 2.871; H 2.236 -1.226 3.842; H 0.778 -0.602 3.054; C 2.429 -0.940 1.705; H 3.257 -1.656 1.617; C 3.007 0.462 1.813; H 3.623 0.558 2.710; H 2.202 1.198 1.866; H 3.623 0.695 0.943; N 1.596 -1.044 0.525; C 1.861 -1.972 -0.376; H 2.717 -2.634 -0.267; C 0.992 -2.083 -1.471; H 1.153 -2.833 -2.243; N -0.038 -1.255 -1.520; C -0.946 -1.335 -2.648; H -1.017 -2.384 -2.969; C -0.418 -0.515 -3.818; H 0.570 -0.864 -4.123; H -1.089 -0.582 -4.676; H -0.331 0.535 -3.530; C -2.325 -0.863 -2.224; H -3.028 -0.920 -3.057; H -2.281 0.175 -1.885; H -2.710 -1.468 -1.402; C -1.814 -2.340 1.653; H -1.009 -2.421 0.922; H -2.684 -2.890 1.279; H -1.503 -2.840 2.575; C -2.158 -0.922 1.909; H -2.960 -0.706 2.621; N -1.561 0.056 1.332; C -1.865 1.381 1.550; H -2.635 1.662 2.258; C -1.148 2.296 0.821; H -1.369 3.356 0.957; N -0.194 1.939 -0.039; C 0.427 2.975 -0.838; H 0.629 3.847 -0.197; C -0.491 3.430 -1.967; H -0.032 4.230 -2.553; H -1.441 3.795 -1.575; H -0.706 2.593 -2.636; C 1.751 2.475 -1.385; H 1.591 1.590 -2.007; H 2.235 3.238 -1.997; H 2.426 2.197 -0.576"}}, {"species": "CH3", "spin_in_ωB97M-V": "doublet", "in_PBE0-D3(BJ)": {"bond_lengths_Å": {"C–H": [1.08]}, "atoms_Å": "C 0.000 0.000 0.000; H 0.208 0.568 0.894; H -0.318 -1.029 0.076; H 0.110 0.460 -0.970"}}, {"species": "Co(CH3CH(CH3)NCHCHNH)(iPr-dad)", "spin_in_ωB97M-V": "broken-symmetry doublet", "spins_relaxed_in_DFT": ["doublet", "quartet", "sextet"], "other_low_spins'_electronic_energies_over_it_kJ_per_mol": {"broken-symmetry quartet": {"ωB97M-V": 27.4, "PBE0-D3(BJ)": 27.8, "r²SCAN-D4": 41.3, "ωB97M(2)": 38.3}, "sextet": {"ωB97M-V": 54.7, "PBE0-D3(BJ)": 54.9, "r²SCAN-D4": 80.5, "ωB97M(2)": 74.3}}, "in_PBE0-D3(BJ)": {"ligands": [{"ligand": "CH3CH(CH3)NCHCHNH", "count": 1, "distances_Å": {"Co–N": [1.961, 1.985]}, "summed_bond_order": 0.78, "intrinsic_charge_e": -0.6}, {"ligand": "iPr-dad", "count": 1, "distances_Å": {"Co–N": [1.972, 1.972]}, "summed_bond_order": 0.78, "intrinsic_charge_e": -0.58}], "centre's_charge_e": {"intrinsic": 1.17, "Bader": 1.19}, "atoms_Å": "Co 0.000 0.000 0.000; C -2.747 -0.198 -2.332; H -2.331 -1.029 -2.902; H -3.695 0.098 -2.787; H -2.054 0.643 -2.401; C -2.954 -0.584 -0.876; H -3.650 -1.434 -0.838; C -3.562 0.570 -0.097; H -4.513 0.873 -0.540; H -2.887 1.428 -0.113; H -3.735 0.293 0.943; N -1.697 -0.993 -0.278; C -1.593 -2.229 0.182; H -2.427 -2.923 0.116; C -0.374 -2.611 0.757; H -0.234 -3.613 1.151; N 0.585 -1.695 0.793; H 1.448 -2.005 1.215; C -1.531 1.669 2.697; H -1.732 1.895 3.746; H -1.671 0.596 2.545; H -2.262 2.195 2.084; C -0.115 2.068 2.326; H -0.015 3.156 2.441; C 0.896 1.393 3.244; H 0.713 1.659 4.288; H 1.913 1.689 2.983; H 0.821 0.308 3.144; N 0.177 1.719 0.950; C 0.822 2.595 0.197; H 1.016 3.605 0.552; C 1.278 2.168 -1.056; H 1.839 2.834 -1.708; N 1.035 0.916 -1.407; C 1.678 0.390 -2.595; H 2.026 1.233 -3.207; C 2.889 -0.441 -2.189; H 3.408 -0.829 -3.069; H 2.570 -1.285 -1.574; H 3.592 0.158 -1.607; C 0.706 -0.437 -3.416; H 0.305 -1.255 -2.811; H -0.131 0.168 -3.763; H 1.207 -0.867 -4.285"}}, {"species": "CH3CHCH2", "spin_in_ωB97M-V": "singlet", "in_PBE0-D3(BJ)": {"bond_lengths_Å": {"C–H": [1.08, 1.09], "C–C": [1.32, 1.49]}, "atoms_Å": "C 0.000 0.000 0.000; H 0.525 0.502 0.806; H -0.525 0.626 -0.711; C 0.003 -1.321 -0.107; H -0.538 -1.779 -0.932; C 0.697 -2.253 0.824; H 1.432 -2.864 0.292; H 1.212 -1.713 1.619; H -0.012 -2.948 1.284"}}], "relaxed_again_in_plane_waves": {"method": "From the same search, relaxed in rev-vdW-DF2 with the spin held, and with vibrations by finite differences. Its entropy is harmonic, at 1 bar, with softer modes raised to 50 cm⁻¹.", "species": [{"species": "Co(iPr-dad)2", "in_rev-vdW-DF2": {"spin": "doublet", "entropy_at_298_K_J_per_mol_K": 743, "wavenumbers_cm⁻¹_(imaginary_as_negative)": "-7 22 42 52 57 62 64 74 87 105 126 144 152 187 196 200 204 210 222 230 238 240 242 254 258 273 277 311 340 352 370 380 404 408 443 453 462 466 486 497 513 543 547 585 606 683 687 709 718 804 810 826 839 860 874 898 899 899 906 918 920 922 923 933 945 989 1005 1065 1085 1100 1103 1105 1108 1121 1128 1134 1142 1152 1153 1158 1164 1210 1213 1258 1277 1287 1290 1295 1309 1313 1317 1338 1340 1342 1344 1346 1352 1357 1363 1363 1366 1426 1426 1427 1430 1432 1433 1433 1435 1438 1440 1442 1443 1445 1452 1452 1454 1458 1460 1465 1479 2859 2868 2881 2937 2937 2941 2943 2943 2945 2947 2947 2954 3004 3006 3008 3008 3012 3013 3014 3015 3016 3018 3021 3021 3022 3023 3031 3033 3049 3049 3075 3077"}, "other_low_spins'_electronic_energies_over_it_kJ_per_mol": {"quartet": {"rev-vdW-DF2": 64.7, "r²SCAN+rVV10": 40.2, "optB88-vdW": 60.2, "RPBE": 51.6}}}]}, "notes_on_the_results": {"doubts": ["In ωB97M-V, Co(iPr-dad)2 is a mixture of spins (⟨S²⟩ is 2.44, against 0.75 for a pure doublet), and its energy isn't corrected for that.", "In ωB97M-V, Co(iPr-dad) is a mixture of spins (⟨S²⟩ is 1.78, against 0.75 for a pure doublet), and its energy isn't corrected for that.", "The methods disagree on the spin of Co(iPr-dad): the quartet is lower in PBE0-D3(BJ) and r²SCAN-D4 and ωB97M(2). Every value is for the doublet.", "In ωB97M-V, Co(CH3CH(CH3)NCHCHNCHCH3)(iPr-dad) is a mixture of spins (⟨S²⟩ is 2.86, against 2.00 for a pure triplet), and its energy isn't corrected for that.", "In ωB97M-V, Co(CH3CH(CH3)NCHCHNH)(iPr-dad) is a mixture of spins (⟨S²⟩ is 2.44, against 0.75 for a pure doublet), and its energy isn't corrected for that."]}, "run_times": ["search over shapes, conformers and spins, with the learned potential OrbMol-v2, 7 runs (26 to 53 atoms): 109 to 1,791 s each on 16 vCPUs (AMD EPYC, Intel Xeon).", "rev-vdW-DF2 relaxations and vibrations in plane waves, in the DFT code (53 atoms): 5,316 s on 32 vCPUs (AMD EPYC).", "single points in four functionals in plane waves, in the DFT code, 6 runs (49 to 53 atoms): 101 to 179 s each on 32 vCPUs (AMD EPYC).", "PBE0-D3(BJ) relaxations and vibrations, in the DFT code, 3 runs (49 to 53 atoms): 3,579 to 13,032 s each on 32 vCPUs (AMD EPYC, Intel Xeon).", "single points in four functionals, with PBE0's charges and bond orders, in the DFT code, 6 runs (49 to 53 atoms): 750 to 2,303 s each on 32 vCPUs (AMD EPYC, Intel Xeon).", "survey of the ways to fall apart, with the learned potential OrbMol-v2 (53 atoms): 238 s on 16 vCPUs (Intel Xeon).", "PBE0-D3(BJ) relaxations and vibrations, in the DFT code, 3 runs (27 to 44 atoms): 2,455 to 17,587 s each on 16 vCPUs (AMD EPYC, Intel Xeon).", "single points in four functionals, with PBE0's charges and bond orders, in the DFT code, 6 runs (27 to 44 atoms): 627 to 2,199 s each on 16 vCPUs (AMD EPYC).", "single points in four functionals in plane waves, in the DFT code, 5 runs (26 to 44 atoms): 119 to 387 s each on 16 vCPUs (AMD EPYC).", "PBE0-D3(BJ) relaxations and vibrations, in the DFT code (26 atoms): 125 s on 8 vCPUs (AMD EPYC).", "single points in four functionals, with PBE0's charges and bond orders, in the DFT code (26 atoms): 77 s on 8 vCPUs (AMD EPYC).", "single points in four functionals in plane waves, in the DFT code, in which at least one calculation stopped for want of memory: 28 s on 8 vCPUs (AMD EPYC).", "search over shapes, conformers and spins, with the learned potential OrbMol-v2, 2 runs (4 to 9 atoms): 16 to 20 s each on 4 vCPUs (AMD EPYC, Intel Xeon).", "PBE0-D3(BJ) relaxations and vibrations, in the DFT code, 2 runs (4 to 9 atoms): 8 to 11 s each on 4 vCPUs (AMD EPYC).", "single points in four functionals, with PBE0's charges and bond orders, in the DFT code, 2 runs (4 to 9 atoms): 8 to 21 s each on 4 vCPUs (AMD EPYC).", "single points in four functionals in plane waves, in the DFT code, 2 runs (4 to 9 atoms): 67 to 79 s each on 8 vCPUs (AMD EPYC).", "search for a saddle point, with the learned potential OrbMol-v2 (53 atoms): 1,938 s on 16 vCPUs (AMD EPYC)."]}